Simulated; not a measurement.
{"formula": "Sr3AlP3", "space_group": "Pnma", "property": "relaxed structure and formation energy", "method": {"name": "r²SCAN+rVV10", "program": "dft"}, "notes": ["A learned potential took the relaxation's first steps, and DFT finished it. No distortion of lower symmetry was looked for, except any that an order of spins or orbitals brings, so the crystal may be unstable against one.", "The hull is built from a list of measured and predicted phases of these elements, in the same method. Most of those were relaxed by a learned potential and then loosely by DFT, which in a few left the potential's cell as it was.", "A label such as Sr1 counts that element's sites, in the structure's order.", "The formation energy is relative to fcc Sr (ferromagnetic in r²SCAN+rVV10, unlike the real metal; the moments lower that metal by about 8 meV per Sr atom), fcc Al and black P (measured enthalpies usually start from red P or else from white P, which lies higher)."], "caution": "Some of these results are doubtful; see the notes after them.", "structure": {"cell": {"a": 12.731, "b": 4.245, "c": 13.507}, "sites": [["Sr", "4c", 0.0798, 0.25, 0.1038], ["Sr", "4c", 0.276, 0.25, 0.2953], ["Sr", "4c", 0.3635, 0.25, -0.0005], ["Al", "4c", 0.0565, 0.25, 0.7049], ["P", "4c", 0.0375, 0.25, 0.3446], ["P", "4c", 0.0887, 0.25, 0.8794], ["P", "4c", 0.2293, 0.25, 0.6286]], "relaxed_in": "r²SCAN+rVV10", "before_relaxation": {"source": "a guess, made by putting other elements into another crystal's structure, and relaxing or resizing it with learned potentials", "space_group": "Pnma", "cell": {"a": 12.775, "b": 4.253, "c": 13.619}, "sites": [["Sr", "4c", 0.0799, 0.25, 0.1027], ["Sr", "4c", 0.275, 0.25, 0.2961], ["Sr", "4c", 0.3649, 0.25, 0.0016], ["Al", "4c", 0.056, 0.25, 0.7059], ["P", "4c", 0.0374, 0.25, 0.3439], ["P", "4c", 0.0885, 0.25, 0.879], ["P", "4c", 0.2287, 0.25, 0.6292]]}}, "values": {"formation_energy_eV_per_atom": -1.246, "energy_above_hull_meV_per_atom": 17, "cohesive_energy_eV_per_atom": 4.13, "band_gap_eV": 1.03, "gap_is_direct": true, "least_direct_gap_eV": 1.03, "density_g_per_cm3": 3.48, "volume_Å3_per_atom": 26.07, "magnetic_order": "none", "dimensions_of_bonding": 3, "is_polar": false, "nearest_neighbours_Å": {"Al–P": 2.39, "Sr–P": 2.96}, "neighbours": {"Sr1": "6 P (3 at 3.03, 2 at 3.24 and 1 at 3.30 Å) [SrP₆ octahedron, angles 79 to 96°]", "Sr2": "5 P (2 at 2.96, 2 at 3.10 and 1 at 3.11 Å) [SrP₅ square pyramid; 1 more P at 3.83 Å]", "Sr3": "6 P (5 at 2.99 to 3.24 and 1 at 3.86 Å) and 3 Al (2 at 3.64 and 1 at 3.70 Å) [SrP₆ octahedron, uneven bonds, angles 82 to 99°]", "Al": "4 P (1 at 2.39, 1 at 2.43 and 2 at 2.53 Å) [AlP₄ tetrahedron, angles 105 to 114°]", "P1": "2 Al at 2.53 Å (114° apart) and 5 Sr at 3.06 to 3.30 Å", "P2": "1 Al at 2.39 Å and 6 Sr (2 at 2.96, 3 at 3.03 and 1 at 3.86 Å)", "P3": "1 Al at 2.43 Å and 6 Sr (2 at 2.99, 2 at 3.10 and 2 at 3.24 Å)"}, "shortest_distances_of_other_pairs_Å": {"Sr–Al": 3.25, "Sr–Sr": 3.6}, "lowest_mixture_of_other_formulas": [{"formula": "Sr3Al2P4", "space_group": "C2/c", "share_of_atoms": 0.643, "formation_energy_eV_per_atom": -1.194, "structure_is_from": "the Materials Project"}, {"formula": "Sr3P2", "space_group": "I-42d", "share_of_atoms": 0.357, "formation_energy_eV_per_atom": -1.271, "structure_is_from": "the Materials Project"}], "energy_above_that_mixture_meV_per_atom": -24}, "notes_on_the_results": {"notes": ["Through its 6 P, Sr1 shares faces with 2 Sr, edges with 5 Sr and 2 Al, and corners with 13 Sr (Sr–P–Sr 114 to 161°) and 3 Al. Through its 5 P, Sr2 shares a face with 1 Sr, edges with 6 Sr and 2 Al, and corners with 9 Sr (Sr–P–Sr 114 to 161°) and 2 Al. Through its 6 P, Sr3 shares a face with 1 Sr, edges with 7 Sr and 3 Al, and corners with 10 Sr (Sr–P–Sr 125 to 154°) and 3 Al. Through its 4 P, Al shares edges with 7 Sr, and corners with 8 Sr and 2 Al (Al–P–Al 114°).", "The crystal lies 17 meV per atom above another structure of this formula, one built by analogy with a form of Sr₃GaP₃, in space group Cmce. That structure has a formation energy of −1.263 eV per atom and 26.4 Å³ per atom, and is listed with 28 atoms in its primitive cell. On its own mesh of k-points, that structure's gap is 1.4 eV in r²SCAN+rVV10.", "The relaxed crystal is itself among the listed phases, one built by analogy with a form of Sr₃InP₃.", "No moments survive from a start with parallel spins.", "The band gap is direct, at Γ.", "At its size, the gap in r²SCAN+rVV10 is typically 20 to 40% too narrow, by our tests, and can be under half the real one."], "on_the_method": {"known_error": "On compounds with a large volume per atom in our tests, it missed measured formation enthalpies by 0.06 eV per atom and volumes by 1.7% on average. Its competing phases and elements may have used any of our builds. Put on one zero, their energies agreed within 0.13 meV per atom in nine of ten, but about one magnetic run in fifty ended in another state."}}, "run_times": {"relaxation_and_ground_state": ["The learned potential PET-MAD, first guess at the structure, which DFT may not use (28 atoms): 11 s on 4 vCPUs (AMD EPYC).", "r²SCAN+rVV10 single point, 2 runs (28 atoms): 12 s (12 k-points, spin-polarised) and 15 s (48 k-points) on 16 vCPUs (AMD EPYC).", "r²SCAN+rVV10 relaxation (28 atoms, 12 k-points, 6 steps): 15 s on 16 vCPUs (AMD EPYC).", "r²SCAN+rVV10 single point with band energies, 2 runs (28 atoms, 12 k-points): 8 s (bands at 4 k-points) and 19 s (bands at 45 k-points) on 16 vCPUs (AMD EPYC).", "Together these used 19 vCPU-minutes."]}}